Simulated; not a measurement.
{"formula": "Sc3PdAl2", "space_group": "P4/mmm", "property": "relaxed structure and formation energy", "method": {"name": "r²SCAN", "program": "dft", "known_error": "On alloys and other crystals with few anions or none in our tests, it missed measured formation enthalpies by 0.05 eV per atom and volumes by 1.5% on average. Its competing phases and elements may have used any of our builds. Put on one zero, their energies agreed within 0.13 meV per atom in nine of ten, but about one magnetic run in fifty ended in another state."}, "notes": ["A learned potential took the relaxation's first steps, and DFT finished it. No distortion of lower symmetry was looked for, except any that an order of spins or orbitals brings, so the crystal may be unstable against one.", "The hull is built from a list of measured and predicted phases of these elements, in the same method. Most of those were relaxed by a learned potential and then loosely by DFT, which in a few left the potential's cell as it was.", "In our tests the cohesive energies of 22 transition metals missed by 0.4 eV per atom on average, and a compound carries its elements' errors in proportion.", "The states at the Fermi level are averaged over about 0.1 eV.", "A label such as Sc1 counts that element's sites, in the structure's order.", "The formation energy is relative to hcp Sc (ferromagnetic in r²SCAN, unlike the real metal; the moments lower that metal by about 40 meV per Sc atom), fcc Pd (ferromagnetic in r²SCAN, unlike the real metal; the moments lower that metal by about 10 meV per Pd atom) and fcc Al.", "Our list of phases has no other structure of this formula, so none was compared."], "structure": {"cell": {"a": 3.372, "c": 9.922}, "sites": [["Sc", "1a", 0, 0, 0], ["Sc", "2g", 0, 0, 0.3418], ["Pd", "1d", 0.5, 0.5, 0.5], ["Al", "2h", 0.5, 0.5, 0.1702]], "relaxed_in": "r²SCAN", "before_relaxation": {"source": "a calculated one from the Alexandria database", "space_group": "P4/mmm", "cell": {"a": 3.387, "c": 9.912}, "sites": [["Sc", "1a", 0, 0, 0], ["Sc", "2g", 0, 0, 0.3405], ["Pd", "1d", 0.5, 0.5, 0.5], ["Al", "2h", 0.5, 0.5, 0.1696]]}}, "values": {"formation_energy_eV_per_atom": -0.623, "energy_above_hull_meV_per_atom": 22, "cohesive_energy_eV_per_atom": 4.52, "band_gap_eV": 0.0, "states_at_fermi_level_per_eV_per_atom": 0.41, "unenhanced_sommerfeld_coefficient_mJ_per_K2_per_mol_of_atoms": 0.96, "density_g_per_cm3": 4.35, "volume_Å3_per_atom": 18.8, "magnetic_order": "none", "dimensions_of_bonding": 3, "is_polar": false, "nearest_neighbours_Å": {"Sc–Pd": 2.85, "Sc–Al": 2.92}, "neighbours": {"Sc1": "8 Al at 2.92 Å and 6 Sc (4 at 3.37 and 2 at 3.39 Å)", "Sc2": "4 Pd at 2.85 Å, 4 Al at 2.93 Å and 6 Sc (1 at 3.14, 4 at 3.37 and 1 at 3.39 Å)", "Pd": "8 Sc at 2.85 Å and 2 Al at 3.27 Å", "Al": "8 Sc (4 at 2.92 and 4 at 2.93 Å) and 1 Pd at 3.27 Å"}, "shortest_distances_of_other_pairs_Å": {"Pd–Pd": 3.37, "Al–Al": 3.37}, "lowest_mixture_of_other_formulas": [{"formula": "Sc11Pd4Al9", "space_group": "Cmmm", "share_of_atoms": 0.8, "formation_energy_eV_per_atom": -0.677, "structure_is_from": "Alexandria"}, {"formula": "Sc2Al", "space_group": "P6_3/mmc", "share_of_atoms": 0.1, "formation_energy_eV_per_atom": -0.376, "structure_is_from": "the Materials Project"}, {"formula": "Sc2Pd", "space_group": "Fd-3m", "share_of_atoms": 0.1, "formation_energy_eV_per_atom": -0.662, "structure_is_from": "the Materials Project"}], "energy_above_that_mixture_meV_per_atom": 22}, "notes_on_the_results": {"notes": ["The relaxed crystal is itself among the listed phases, one from Alexandria.", "No lower state came from starting with parallel spins."]}, "run_times": {"relaxation_and_ground_state": ["The learned potential PET-MAD, first guess at the structure, which DFT may not use (6 atoms): 17 s on 4 vCPUs (AMD EPYC).", "r²SCAN single point, 5 runs (6 atoms): from 5 s (288 k-points, light settings) to 9 s (288 k-points, spin-polarised, light settings) on 4 vCPUs (AMD EPYC), summing to 37 s.", "r²SCAN relaxation (6 atoms, 324 k-points, 6 steps): 13 s on 4 vCPUs (AMD EPYC).", "r²SCAN relaxation (6 atoms, 768 k-points, 5 steps): 8 s on 16 vCPUs (AMD EPYC).", "r²SCAN single point with band energies (6 atoms, 384 k-points, bands at 196 k-points): 10 s on 4 vCPUs (AMD EPYC).", "Together these used 7.3 vCPU-minutes."]}}